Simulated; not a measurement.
{"formula": "Al2O3", "crystal": "Al2O3", "space_group": "R-3c", "property": "how much a point defect lowers the lattice thermal conductivity", "of": {"defect": "Cr on Al's site", "site": "12c (0, 0, 0.1482)", "charge": 0, "unpaired_electrons": 3, "guest's_distance_from_that_site_in_r²SCAN_Å": 0.03, "masses_amu": {"Cr": 52.0, "Al": 27.0}, "1e20_per_cm3_as_percent_of_the_atoms": 0.085}, "series": ["Defects on Al's site in Al2O3, at a charge of 0, as scatterers of heat", "Cr on Al's site in Al2O3, at each charge, as a scatterer of heat", "Cr on Al's site in different crystals, at a charge of 0, as a scatterer of heat"], "method": {"programs": "VASP 6.6.1 for the forces, phono3py 4.13 for three-phonon scattering and the Boltzmann equation, FourPhonon 1.3 for four-phonon scattering, and our own scripts for the sum over the three lowest branches, isotope scattering (by Tamura's formula), relaxations, force constants and T-matrix", "steps": ["The defect's spin and starting structure were taken from a separate search of ours in VASP, among several structures. By that search's energies in r²SCAN, set against HSE06's band edges, this is its stable charge for Fermi levels from 1.97 to 6.38 eV above the valence-band top, in a gap of 8.11 eV.", "It was relaxed in r²SCAN in supercells of 80 and 160 sites, and from r²SCAN's structure in HSE06 and in PBEsol in 80, each at that method's own lattice constants, with its spin held. Its distances and stretching constants are given for the large supercell in r²SCAN, and for the small one in the other two. ", "In each of those, force constants were calculated for the guest and its first neighbours, and for any far-moved or spin-bearing atoms and their neighbours, by moves of ±0.02 Å, with symmetry used for equivalent atoms. In r²SCAN's small supercell that was done for the nearest 11 atoms, out to about the second neighbours, and every method takes the outer ones' part from there. HSE06 and PBEsol take the change from the small supercell to the large one from r²SCAN. Further out, to about 8 Å, the change in the force constants comes from the defect's strain and the pure crystal's third-order constants.", "Each phonon's rate of scattering is the T-matrix's, which holds to all orders for one defect in an endless crystal (after Mingo and others, 2010). It's averaged over the defect's orientations, multiplied by the concentration, and added to the phonon's other rates. A rate that is given for a frequency is a weighted mean over the phonons within about 12% of it, each scaled to it as the fourth power (or within about 20% and as the square, for the pure crystal's). So near a sharp resonance it can be far from the rate at that very frequency. Mass and bonds interfere, so their separate parts don't add up to the whole. A resonance here is a frequency at which one scattering channel's phase shift rises through an odd multiple of π/2, where that channel scatters as strongly as it can. It may be sharp or very broad, and is counted only if the shift goes on by at least 0.1π before it falls back. The shifts are found with the crystal's spectrum smoothed over about 0.2% of its highest frequency, so a resonance that needs a sharper feature of that spectrum, such as a flat band's edge, isn't counted. In 200 tests on coarser grids of frequencies and wavevectors, 96% gave the same result within 3%. In the others the lowest resonance moved by up to 60%, or was found on only one grid.", "The pure crystal was relaxed in each method, at 0 K and with no thermal expansion. HSE06's was relaxed in r²SCAN with the hybrid's change in the forces and stress added, as found in a supercell of 80 atoms.", "Its harmonic force constants come from moving each atom by ±0.02 Å, in r²SCAN in a supercell of 160 atoms. HSE06's and PBEsol's are those, plus the method's own difference from r²SCAN in 80 atoms. Each supercell has one k-point, away from Γ, and a cutoff of 420 eV. The dipoles' long-range part has VASP's Born charges in PBEsol, and the electronic permittivity in r²SCAN from our DFT code. It's multiplied by 1.01 in HSE06 and 0.92 in PBEsol, as fitted to their distant force constants.", "Its third- and fourth-order constants were fitted to the forces in small, randomly shaken supercells, in r²SCAN and in PBEsol. HSE06 has no fit of its own. It takes r²SCAN's, with the third order multiplied by 0.99, the ratio of the two methods' cubic forces in one shaken supercell.", "The conductivity is the lattice's alone, with three-phonon, four-phonon and natural isotope scattering, and is a mean over directions unless one is named. Relaxation times were summed over a mesh of 2,535 wavevectors, except in the three lowest branches, which our own script summed over 6,000 distinct ones that crowd towards Γ. There the three- and four-phonon rates are interpolated, with the three-phonon ones near Γ calculated on meshes two and four times as fine. For longer waves than were calculated, both are taken to fall as the square of the frequency. What the full solution of the Boltzmann equation adds to the relaxation times' result was taken from a mesh of 441 wavevectors, and the tunnelling between branches was added."], "known_error": "This method missed our pass mark against measurements at 300 K. For 11 impurities that give few free carriers, r²SCAN's added thermal resistivity is typically off by a factor of 1.6, either way, where the mark was 1.5. The worst three are off by 2.5 to 3, and the conductivity itself typically by 22%. Of 21 pairs of their samples that differ clearly, 15 are in the right order. A twelfth impurity gave no result. No oxide is in that check. The change in the force constants is cut off beyond the nearest atoms, in every method alike. Against r²SCAN's own forces for a frozen sound wave, on ten dopants, that put the bonds' part of the scattering off by about 10% in the middle of the acoustic band, and by a typical factor of 1.5 (2.7 at worst) at the lowest frequencies tested, either way. Against published calculations of 12 defects, r²SCAN's added resistivity is within 40% for nine. For three shallow dopants it's about two to four times smaller than theirs, which we haven't explained."}, "results": {"r²SCAN": {"mean_conductivity_at_300_K_W_per_m_K": {"pure": 38.8, "1e17 per cm³": 38.8, "1e18 per cm³": 38.8, "1e19 per cm³": 38.6, "1e20 per cm³": 36.6, "1e21 per cm³": 27.4}, "defects_per_cm3_that_lower_it_by": {"a tenth": 1.9e+20, "half": "over 1e21"}, "with_1e20_defects_per_cm3": {"fall_at_300_K_percent": 5.7, "added_thermal_resistivity_at_300_K_m_K_per_kW": 1.6, "conductivity_at_300_K_with_part_of_the_scattering_W_per_m_K": {"the change of mass alone": 36.4, "the change of the bonds alone": 37.9}, "other_conductivities_W_per_m_K": {"across c, at 300 K": {"pure": 38.9, "with_defects": 36.8}, "along c, at 300 K": {"pure": 38.7, "with_defects": 36.3}, "at 200 K": {"pure": 76.0, "with_defects": 68.3}, "at 400 K": {"pure": 26.5, "with_defects": 25.5}, "at 600 K": {"pure": 16.7, "with_defects": 16.4}, "with boundaries that limit free paths to 20 nm, at 300 K": {"pure": 13.3, "with_defects": 12.7}, "with boundaries that limit free paths to 100 nm, at 300 K": {"pure": 22.5, "with_defects": 21.1}, "with boundaries that limit free paths to 1000 nm, at 300 K": {"pure": 32.2, "with_defects": 30.1}}, "below_which_half_of_the_heat_is_carried_by_relaxation_times_at_300_K": {"frequency_THz": {"pure": 5.1}, "free_path_nm": {"pure": 53}}, "mean_scattering_rates_of_phonons_at_300_K_per_ns": {"2 THz": {"by_the_defects": 0.12, "by_their_mass_alone": 0.066, "by_their_bonds_alone": 0.052, "in_the_pure_crystal": 33}, "3 THz": {"by_the_defects": 0.63, "by_their_mass_alone": 0.4, "by_their_bonds_alone": 0.27, "in_the_pure_crystal": 75}, "4 THz": {"by_the_defects": 2.2, "by_their_mass_alone": 1.7, "by_their_bonds_alone": 0.85, "in_the_pure_crystal": 130}, "6 THz": {"by_the_defects": 17, "by_their_mass_alone": 25, "by_their_bonds_alone": 4.1, "in_the_pure_crystal": 260}, "8 THz": {"by_the_defects": 41, "by_their_mass_alone": 63, "by_their_bonds_alone": 10, "in_the_pure_crystal": 360}, "12 THz": {"by_the_defects": 44, "by_their_mass_alone": 31, "by_their_bonds_alone": 32, "in_the_pure_crystal": 350}}}, "lowest_resonance": "none up to 15 THz, below which over 90% of the pure crystal's heat is carried", "the_guest's_neighbours": [{"to": "3 O", "distance_Å": 1.94, "stretching_constant_eV_per_Å2": 9.0}, {"to": "3 O", "distance_Å": 1.99, "stretching_constant_eV_per_Å2": 5.9}], "Al's_neighbours_in_the_pure_crystal": [{"to": "3 O", "distance_Å": 1.85, "stretching_constant_eV_per_Å2": 6.7}, {"to": "3 O", "distance_Å": 1.97, "stretching_constant_eV_per_Å2": 1.5}], "principal_stiffnesses_against_moving_that_atom_alone_eV_per_Å2": {"Cr": [27.9, 30.2, 30.2], "Al in the pure crystal": [20.3, 23.0, 23.0]}}, "HSE06": {"mean_conductivity_at_300_K_W_per_m_K": {"pure": 36.7, "1e17 per cm³": 36.7, "1e18 per cm³": 36.7, "1e19 per cm³": 36.5, "1e20 per cm³": 34.9, "1e21 per cm³": 26.7}, "defects_per_cm3_that_lower_it_by": {"a tenth": 2.3e+20, "half": "over 1e21"}, "with_1e20_defects_per_cm3": {"fall_at_300_K_percent": 5.0, "added_thermal_resistivity_at_300_K_m_K_per_kW": 1.4, "conductivity_at_300_K_with_part_of_the_scattering_W_per_m_K": {"the change of mass alone": 34.5, "the change of the bonds alone": 35.9}, "other_conductivities_W_per_m_K": {"across c, at 300 K": {"pure": 36.7, "with_defects": 34.9}, "along c, at 300 K": {"pure": 36.6, "with_defects": 34.7}, "at 200 K": {"pure": 71.3, "with_defects": 64.9}, "at 400 K": {"pure": 25.2, "with_defects": 24.3}, "at 600 K": {"pure": 15.9, "with_defects": 15.6}, "with boundaries that limit free paths to 20 nm, at 300 K": {"pure": 12.9, "with_defects": 12.3}, "with boundaries that limit free paths to 100 nm, at 300 K": {"pure": 21.5, "with_defects": 20.3}, "with boundaries that limit free paths to 1000 nm, at 300 K": {"pure": 30.5, "with_defects": 28.8}}, "below_which_half_of_the_heat_is_carried_by_relaxation_times_at_300_K": {"frequency_THz": {"pure": 5.1}, "free_path_nm": {"pure": 51}}, "mean_scattering_rates_of_phonons_at_300_K_per_ns": {"2 THz": {"by_the_defects": 0.12, "by_their_mass_alone": 0.069, "by_their_bonds_alone": 0.053, "in_the_pure_crystal": 35}, "3 THz": {"by_the_defects": 0.64, "by_their_mass_alone": 0.42, "by_their_bonds_alone": 0.27, "in_the_pure_crystal": 80}, "4 THz": {"by_the_defects": 2.2, "by_their_mass_alone": 1.8, "by_their_bonds_alone": 0.85, "in_the_pure_crystal": 140}, "6 THz": {"by_the_defects": 16, "by_their_mass_alone": 28, "by_their_bonds_alone": 4.1, "in_the_pure_crystal": 280}, "8 THz": {"by_the_defects": 36, "by_their_mass_alone": 62, "by_their_bonds_alone": 10, "in_the_pure_crystal": 380}, "12 THz": {"by_the_defects": 41, "by_their_mass_alone": 30, "by_their_bonds_alone": 33, "in_the_pure_crystal": 380}}}, "lowest_resonance": "none up to 15 THz, below which over 90% of the pure crystal's heat is carried", "the_guest's_neighbours": [{"to": "3 O", "distance_Å": 1.93, "stretching_constant_eV_per_Å2": 8.7}, {"to": "3 O", "distance_Å": 1.98, "stretching_constant_eV_per_Å2": 5.8}], "Al's_neighbours_in_the_pure_crystal": [{"to": "3 O", "distance_Å": 1.85, "stretching_constant_eV_per_Å2": 6.4}, {"to": "3 O", "distance_Å": 1.97, "stretching_constant_eV_per_Å2": 1.4}], "principal_stiffnesses_against_moving_that_atom_alone_eV_per_Å2": {"Cr": [28.3, 30.5, 30.5], "Al in the pure crystal": [19.9, 22.7, 22.7]}}, "PBEsol": {"mean_conductivity_at_300_K_W_per_m_K": {"pure": 35.9, "1e17 per cm³": 35.9, "1e18 per cm³": 35.9, "1e19 per cm³": 35.7, "1e20 per cm³": 33.9, "1e21 per cm³": 25.4}, "defects_per_cm3_that_lower_it_by": {"a tenth": 2e+20, "half": "over 1e21"}, "with_1e20_defects_per_cm3": {"fall_at_300_K_percent": 5.6, "added_thermal_resistivity_at_300_K_m_K_per_kW": 1.6, "conductivity_at_300_K_with_part_of_the_scattering_W_per_m_K": {"the change of mass alone": 33.8, "the change of the bonds alone": 35.1}, "other_conductivities_W_per_m_K": {"across c, at 300 K": {"pure": 36.1, "with_defects": 34.2}, "along c, at 300 K": {"pure": 35.5, "with_defects": 33.3}, "at 200 K": {"pure": 69.5, "with_defects": 62.6}, "at 400 K": {"pure": 24.7, "with_defects": 23.7}, "at 600 K": {"pure": 15.6, "with_defects": 15.2}, "with boundaries that limit free paths to 20 nm, at 300 K": {"pure": 12.7, "with_defects": 12.1}, "with boundaries that limit free paths to 100 nm, at 300 K": {"pure": 21.2, "with_defects": 19.9}, "with boundaries that limit free paths to 1000 nm, at 300 K": {"pure": 29.9, "with_defects": 28.1}}, "below_which_half_of_the_heat_is_carried_by_relaxation_times_at_300_K": {"frequency_THz": {"pure": 5.0}, "free_path_nm": {"pure": 49}}, "mean_scattering_rates_of_phonons_at_300_K_per_ns": {"2 THz": {"by_the_defects": 0.14, "by_their_mass_alone": 0.076, "by_their_bonds_alone": 0.061, "in_the_pure_crystal": 36}, "3 THz": {"by_the_defects": 0.75, "by_their_mass_alone": 0.47, "by_their_bonds_alone": 0.32, "in_the_pure_crystal": 81}, "4 THz": {"by_the_defects": 2.6, "by_their_mass_alone": 2.0, "by_their_bonds_alone": 1.0, "in_the_pure_crystal": 140}, "6 THz": {"by_the_defects": 22, "by_their_mass_alone": 33, "by_their_bonds_alone": 5.2, "in_the_pure_crystal": 280}, "8 THz": {"by_the_defects": 39, "by_their_mass_alone": 59, "by_their_bonds_alone": 10, "in_the_pure_crystal": 360}, "12 THz": {"by_the_defects": 42, "by_their_mass_alone": 28, "by_their_bonds_alone": 33, "in_the_pure_crystal": 380}}}, "lowest_resonance": "none up to 15 THz, below which over 90% of the pure crystal's heat is carried", "the_guest's_neighbours": [{"to": "3 O", "distance_Å": 1.94, "stretching_constant_eV_per_Å2": 8.4}, {"to": "3 O", "distance_Å": 1.99, "stretching_constant_eV_per_Å2": 5.7}], "Al's_neighbours_in_the_pure_crystal": [{"to": "3 O", "distance_Å": 1.86, "stretching_constant_eV_per_Å2": 6.4}, {"to": "3 O", "distance_Å": 1.97, "stretching_constant_eV_per_Å2": 1.6}], "principal_stiffnesses_against_moving_that_atom_alone_eV_per_Å2": {"Cr": [26.1, 28.4, 28.4], "Al in the pure crystal": [19.0, 21.7, 21.7]}}}, "agreement": "At 300 K, 1e20 of these defects per cm³ lower the mean conductivity by 5.7% in r²SCAN, 5% in HSE06 and 5.6% in PBEsol. So the methods agree closely on the added resistivity, whose largest value is 1.15 times the smallest. Beside that of the Al that it replaces, the guest's mean stiffness is 34% higher in r²SCAN, 37% higher in HSE06 and 33% higher in PBEsol. In every method the change of mass alone scatters more than that of the bonds. None of them has a resonance in the range that was searched.", "structure": {"host": {"cell_in_Å": {"r²SCAN": {"a": 4.754, "c": 12.98}, "HSE06": {"a": 4.751, "c": 12.973}, "PBEsol": {"a": 4.773, "c": 13.008}}, "sites_in_r²SCAN": [["Al", "12c", 0.0, 0.0, 0.1482], ["O", "18e", 0.3063, 0.0, 0.25]], "starting_structure": "a measured one from the Crystallography Open Database"}, "the_guest's_place_in_r²SCAN_as_fractions_of_the_cell": [0.0, 0.0, 0.151], "nearby_atoms_in_r²SCAN_in_Å_from_the_guest_with_x_along_a_and_y_in_the_plane_of_a_and_b": [["Cr", 0.0, 0.0, 0.0], ["O", 0.96, 1.43, -0.9], ["O", -1.72, 0.12, -0.9], ["O", 0.76, -1.54, -0.9], ["O", 1.49, 0.02, 1.32], ["O", -0.76, 1.28, 1.32], ["O", -0.73, -1.3, 1.32], ["Al", 0.0, 0.0, 2.64], ["Al", -2.39, 1.38, 0.44], ["Al", 0.0, -2.76, 0.44], ["Al", 2.39, 1.38, 0.44]]}, "notes": {"on all the methods": ["These values are for this defect alone, spread at random, with no clusters or precipitates. The higher concentrations may be far more than the crystal can dissolve.", "Scattering by the defect's spin, or by its hopping between equivalent distortions, is left out.", "Spin–orbit coupling is left out.", "In r²SCAN, the added resistivity at 1e20 per cm³ changes by 0.29% without the finest mesh of wavevectors, by relaxation times, and by 4.3% if the second neighbours' own force constants come from the strain alone.", "One of the pure crystal's shear moduli can be found from its long waves in two ways, which elasticity requires to agree. As speeds of sound, they differ by 7% in r²SCAN, probably from errors in the supercell's most distant force constants. ", "The pure crystal's own force constants and scattering rates were calculated once beforehand, in 304 core-hours, which the runs below leave out."]}, "run_times": ["r²SCAN relaxation in VASP (80 atoms): 621 s on 16 vCPUs (AMD EPYC).", "r²SCAN force constants in VASP, 2 runs (80 atoms): 1,040 to 2,414 s each on 16 vCPUs (AMD EPYC).", "the change in the force constants, and the supercell's stability, 4 runs: 2 s each on 4 vCPUs (AMD EPYC, Intel Xeon).", "r²SCAN relaxation in VASP (160 atoms): 730 s on 32 vCPUs (AMD EPYC).", "r²SCAN force constants in VASP, 3 runs (160 atoms): 1,195 to 1,669 s each on 32 vCPUs (AMD EPYC).", "the T-matrix, and the Boltzmann equation in phono3py, 3 runs: 142 to 203 s each on 16 vCPUs (AMD EPYC, Intel Xeon).", "the scattering's phase shifts, for any resonances, 3 runs: 57 to 76 s each on 16 vCPUs (AMD EPYC, Intel Xeon).", "HSE06 relaxation in VASP (80 atoms): 932 s on 16 vCPUs (AMD EPYC).", "HSE06 single point, with the orbitals' phases, in VASP (80 atoms): 587 s on 16 vCPUs (Intel Xeon).", "HSE06 force constants in VASP, 3 runs (80 atoms): 2,082 to 3,053 s each on 16 vCPUs (AMD EPYC).", "PBEsol relaxation in VASP (80 atoms): 230 s on 16 vCPUs (AMD EPYC).", "PBEsol force constants in VASP (80 atoms): 1,292 s on 16 vCPUs (AMD EPYC)."]}